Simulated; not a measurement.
{"formula": "AsP3", "space_group": "Cm", "property": "second-order optical susceptibility", "method": {"name": "r²SCAN perturbation theory to third order, for the electrons at low frequency with the ions held, on the structure from r²SCAN+rVV10", "program": "The DFT code, with our own scripts for the figures over directions", "known_error": "The error of these figures isn't known, since our tests against measurement counted no such run."}, "notes": ["The response has local fields but no excitons, and keeps r²SCAN's own gap, which is about 0.3 eV on its k-mesh, though a mesh can miss the band edges."], "caution": "Some of these results are doubtful; see the notes after them.", "structure": {"cell": {"a": 10.968, "b": 3.35, "c": 5.804, "beta": 121.92}, "sites": [["As", "2a", 0, 0, 0], ["P", "2a", 0.1423, 0, 0.8021], ["P", "2a", 0.5143, 0, 0.5098], ["P", "2a", 0.6437, 0, 0.3128]], "relaxed_in": "r²SCAN+rVV10", "starting_structure": "a calculated one from the Alexandria database"}, "values": {"powder_d_pm_per_V": null, "largest_d_with_pump_and_harmonic_polarised_alike_pm_per_V": null}, "ground_state": {"method": "r²SCAN+rVV10", "program": "dft", "energy_above_hull_meV_per_atom": 61, "magnetic_order": "none"}, "notes_on_the_results": {"notes": ["This run failed a check, so its figures are only in these notes, as calculated, and aren't given as values. In r²SCAN+rVV10 the gap is only 0.14 eV, under our limit of 0.3 eV, below which a response of third order may be far off. In r²SCAN+rVV10 the least direct gap is only 0.33 eV, under our limit of 0.7 eV, below which a response of third order depends strongly on the gap, and may not be converged.", "d = χ⁽²⁾/2 in pm/V, with x along a, y along b and z normal to both: d₁₁ = −34.8, d₃₁ = −22.8, d₁₂ = −20.0, d₁₃ = −15.7, d₃₃ = −12.1, d₃₂ = +1.69, and symmetry gives the rest.", "Kurtz and Perry's root mean square over orientations, as for a powder, is 30.9 pm/V. With the pump and its harmonic polarised alike, d reaches 60.4 pm/V, at θ = 56° from z and φ = 0° from x.", "The electrons' refractive index at low frequency is 2.398 for light polarised at θ = 58° from z and φ = 0° from x; 3.323 along c; 3.327 along b (x lies along a, and z is normal to a and b). Miller's ratio, the powder's d over the cube of the mean susceptibility of 8.29, is 0.054 pm/V. The run bounds its own numerical error at 0.04 pm/V in an entry of d.", "The remaining notes are on the crystal's structure and ground state.", "In r²SCAN+rVV10, a gap as narrow as this crystal's is often half the real one, or less."]}, "run_times": {"this_property": ["r²SCAN DFPT Raman tensors and χ⁽²⁾ with their ground state (4 atoms, 196 k-points, 1,352-point k-mesh for the density and further k-points of its own for the field's response): 4.0 min on 16 vCPUs (AMD EPYC)."]}}